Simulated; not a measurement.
{"formula": "K3HSe2O8", "space_group": "C2/c", "property": "relaxed structure and formation energy", "method": {"name": "r²SCAN", "program": "dft", "known_error": "On oxides and halides in our tests, it missed measured formation enthalpies by 0.07 eV per atom and volumes by 1% on average. Its competing phases and elements may have used one too. Put on one zero, their energies agreed within 0.13 meV per atom in nine of ten, but about one magnetic run in fifty ended in another state."}, "notes": ["A learned potential took the relaxation's first steps, and DFT finished it. No distortion of lower symmetry was looked for, except any that an order of spins or orbitals brings, so the crystal may be unstable against one.", "The hull is built from a list of measured and predicted phases of these elements, in the same method. Most of those were relaxed by a learned potential and then loosely by DFT, which in a few left the potential's cell as it was.", "A label such as K1 counts that element's sites, in the structure's order.", "The formation energy is relative to bcc K, H₂ molecules, trigonal Se and O₂ molecules.", "The gap in r²SCAN is typically 20 to 30% too narrow, by our tests."], "caution": "Some of these results are doubtful; see the notes after them.", "values": {"formation_energy_eV_per_atom": -1.375, "energy_above_hull_meV_per_atom": 0, "cohesive_energy_eV_per_atom": 3.71, "band_gap_eV": 4.65, "gap_is_direct": true, "least_direct_gap_eV": 4.65, "density_g_per_cm3": 3.11, "volume_Å3_per_atom": 15.42, "magnetic_order": "none", "dimensions_of_bonding": 3, "is_polar": false, "nearest_neighbours_Å": {"H–O": 1.21, "Se–O": 1.63, "K–O": 2.71}, "neighbours": {"K1": "10 O at 2.71 to 3.19 Å", "K2": "10 O at 2.76 to 3.27 Å", "H": "2 O at 1.21 Å (180° apart)", "Se": "4 O (1 at 1.63, 2 at 1.64 and 1 at 1.71 Å) [SeO₄ tetrahedron, angles 105 to 113°]", "O1": "1 H at 1.21 Å, 1 Se at 1.71 Å and 3 K (1 at 2.90, 1 at 3.08 and 1 at 3.19 Å)", "O2, O3 and O4": "1 Se at 1.63 to 1.64 Å and 4 K at 2.71 to 3.27 Å"}, "shortest_distances_of_other_pairs_Å": {"K–Se": 3.54, "K–K": 3.72}, "lowest_mixture_of_other_formulas": [{"formula": "K2SeO4", "space_group": "Pnma", "share_of_atoms": 0.5, "formation_energy_eV_per_atom": -1.55, "structure_is_from": "the Materials Project"}, {"formula": "KHSeO4", "space_group": "Pbca", "share_of_atoms": 0.5, "formation_energy_eV_per_atom": -1.193, "structure_is_from": "the Materials Project"}], "energy_above_that_mixture_meV_per_atom": -3}, "measured": ["Measured at an unlisted temperature: a = 14.961 Å, b = 5.904 Å, c = 10.129 Å and β = 103.64° (Ichikawa et al., Acta Crystallographica C, 1992; COD 2000581). The relaxed volume is 0.7% smaller. In the measured cell, the relaxed fractional coordinates put every atom within 0.05 Å of its measured place.", "Measured: volume 15.53 Å³/atom (diffraction)."], "structure": {"cell": {"a": 14.928, "b": 5.904, "c": 10.088, "beta": 103.78}, "sites": [["K", "4e", 0, 0.2391, 0.25], ["K", "8f", 0.1947, 0.2662, 0.6518], ["H", "4a", 0, 0, 0], ["Se", "8f", 0.1166, 0.2293, 0.9612], ["O", "8f", 0.0015, 0.1739, 0.9364], ["O", "8f", 0.1287, 0.4624, 0.8808], ["O", "8f", 0.155, 0.2506, 0.1267], ["O", "8f", 0.1592, 0.0082, 0.9001]], "relaxed_in": "r²SCAN", "before_relaxation": {"source": "a measured one from the Crystallography Open Database", "space_group": "C2/c", "cell": {"a": 14.961, "b": 5.904, "c": 10.129, "beta": 103.64}, "sites": [["K", "4e", 0, 0.2446, 0.25], ["K", "8f", 0.1965, 0.263, 0.6519], ["H", "4a", 0, 0, 0], ["Se", "8f", 0.1161, 0.2321, 0.9601], ["O", "8f", 0.0018, 0.1814, 0.9348], ["O", "8f", 0.1291, 0.4641, 0.8826], ["O", "8f", 0.1544, 0.2498, 0.1236], ["O", "8f", 0.1575, 0.0129, 0.8988]]}}, "notes_on_the_results": {"notes": ["Another structure of this formula, one from the Materials Project in space group Cc, lies 2 meV per atom below the crystal, which counts as a tie, and has nearly the same volume.", "The relaxed crystal is itself among the listed phases, one from the Materials Project, and the Materials Project or the COD lists a sample in its space group.", "No moments survive from a start with parallel spins.", "The band gap is direct, at Γ."]}, "run_times": {"relaxation_and_ground_state": ["r²SCAN single point, 2 runs (28 atoms): 12 s (24 k-points, spin-polarised) and 13 s (108 k-points) on 16 vCPUs (AMD EPYC).", "r²SCAN relaxation (28 atoms, 24 k-points, 6 steps): 12 s on 16 vCPUs (AMD EPYC).", "r²SCAN single point with band energies (28 atoms, 24 k-points, bands at 64 k-points): 19 s on 16 vCPUs (AMD EPYC).", "r²SCAN single point with band energies (28 atoms, 24 k-points, bands at 6 k-points): 18 s on 4 vCPUs (AMD EPYC).", "Together these used 16 vCPU-minutes."]}}